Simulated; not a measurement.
{"formula": "BP", "space_group": "F-43m", "property": "sound speeds, the Debye temperature, and rough estimates of the thermal conductivity", "method": {"name": "Christoffel's equation for sound, starting from the crystal as relaxed in r²SCAN", "program": "VASP 6.6.1", "run_in": "r²SCAN", "by_quantity": ["Debye temperature, longitudinal speed of sound, transverse speed of sound: r²SCAN, from the elastic constants"], "in_general": "The elastic constants, from strained cells in the ground state's own method, give the speeds and the Debye temperature. Cahill's model gives the conductivity of a glass, and Slack's formula a rough one for the crystal, with no scattering calculated and the anharmonicity guessed from Poisson's ratio. In our test on 51 measured crystals, with r²SCAN's elastic constants, Slack's was typically off by a factor of 2.6, either way. The ground state's own program gives the stresses. Our own scripts fit the elastic constants to them, and apply the published formulas."}, "structure": {"cell": {"a": 4.535}, "sites": [["B", "4a", 0, 0, 0], ["P", "4c", 0.25, 0.25, 0.25]], "relaxed_in": "r²SCAN", "starting_structure": "a measured one from the Crystallography Open Database"}, "values": {"longitudinal_sound_speed_of_a_polycrystal_in_km/s": 11.61, "shear_sound_speed_of_a_polycrystal_in_km/s": 7.65, "Debye_mean_of_the_sound_speeds_in_km/s": 8.36, "highest_sound_speed_in_any_direction_in_km/s": 12.05, "lowest_sound_speed_in_any_direction_in_km/s": 6.97, "acoustic_impedance_of_a_polycrystal_in_MRayl": 34.5, "Debye_temperature_from_the_elastic_constants_in_K": 1097, "least_lattice_thermal_conductivity_at_300_K_by_Cahill's_model_in_W/(m_K)": 1.65, "lattice_thermal_conductivity_at_300_K_by_Slack's_formula_in_W/(m_K)": 435.5}, "notes_on_the_results": {"notes": ["Sound, from the elastic constants by VASP's r²SCAN: in a polycrystal 11.61 km/s lengthwise and 7.65 in shear, from a bulk modulus of 169 GPa, a shear modulus of 174 GPa and a density of 2.97 g/cm³. Its acoustic impedance is 34.5 MRayl.", "The three waves' speeds in km/s are 11.02, 8.15 and 8.15 along a. Over all directions they range from 6.97 to 12.05.", "Debye temperature: 1097 K, from a mean speed of 8.36 km/s, which is over the single crystal's directions and weights the slowest waves most.", "Cahill's model gives 1.65 W/(m K) at 300 K for the conductivity that its lattice would have as a glass, which is roughly the least that it could have.", "Slack's formula gives 440 W/(m K) at 300 K, for 2 atoms in the primitive cell and a Grüneisen parameter of 1.01, which is only guessed from Poisson's ratio, 0.12. No scattering of phonons was calculated."]}, "run_times": {"this_calculation": ["The learned potential PET-OMat, finite-difference Hessian to precondition DFT's relaxation, 2 runs (2 atoms): 11 to 12 s each on 4 vCPUs (AMD EPYC).", "VASP, r²SCAN relaxation in a fixed cell for the elastic constants, 2 runs (2 atoms, 9×9×9 k-mesh): 17 s (2 steps) and 28 s (3 steps) on 4 vCPUs (AMD EPYC).", "Together these used 4.5 vCPU-minutes."]}}